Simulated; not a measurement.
{"formula": "Ba2In7Ge", "space_group": "P-4m2", "property": "relaxed structure and formation energy", "method": {"name": "r²SCAN", "program": "dft", "known_error": "On alloys and other crystals with few anions or none in our tests, it missed measured formation enthalpies by 0.05 eV per atom and volumes by 1.5% on average. Its competing phases and elements may have used any of our builds. Put on one zero, their energies agreed within 0.13 meV per atom in nine of ten, but about one magnetic run in fifty ended in another state."}, "notes": ["A learned potential took the relaxation's first steps, and DFT finished it. No distortion of lower symmetry was looked for, except any that an order of spins or orbitals brings, so the crystal may be unstable against one.", "The hull is built from a list of measured and predicted phases of these elements, in the same method. Most of those were relaxed by a learned potential and then loosely by DFT, which in a few left the potential's cell as it was.", "The states at the Fermi level are averaged over about 0.1 eV.", "A label such as In1 counts that element's sites, in the structure's order.", "The formation energy is relative to bcc Ba, tetragonal In and diamond Ge.", "Our list of phases has no other structure of this formula, so none was compared."], "values": {"formation_energy_eV_per_atom": -0.473, "energy_above_hull_meV_per_atom": 24, "cohesive_energy_eV_per_atom": 2.95, "band_gap_eV": 0.0, "states_at_fermi_level_per_eV_per_atom": 0.26, "unenhanced_sommerfeld_coefficient_mJ_per_K2_per_mol_of_atoms": 0.61, "density_g_per_cm3": 6.44, "volume_Å3_per_atom": 29.68, "magnetic_order": "none", "dimensions_of_bonding": 3, "is_polar": false, "nearest_neighbours_Å": {"In–In": 2.84, "In–Ge": 2.89, "Ba–In": 3.78}, "neighbours": {"Ba": "14 In at 3.78 to 3.95 Å and 2 Ge at 3.78 Å", "In1 and In2": "8 In (4 at 2.97 and 4 at 3.56 Å) and 4 Ba at 3.95 Å [distorted cuboctahedron]", "In3": "4 In at 2.89 Å, 4 Ge at 3.56 Å and 4 Ba at 3.78 Å", "In4": "3 In (1 at 2.84 and 2 at 2.89 Å), 2 Ge at 2.89 Å and 4 Ba at 3.82 Å", "In5": "5 In (1 at 2.84 and 4 at 2.97 Å) and 4 Ba at 3.85 Å", "Ge": "4 In at 2.89 Å and 4 Ba at 3.78 Å [4 more In at 3.56 Å]"}, "lowest_mixture_of_other_formulas": [{"formula": "BaIn4", "space_group": "I4/mmm", "share_of_atoms": 0.875, "formation_energy_eV_per_atom": -0.513, "structure_is_from": "the Materials Project"}, {"formula": "BaGe2", "space_group": "Pnma", "share_of_atoms": 0.075, "formation_energy_eV_per_atom": -0.631, "structure_is_from": "the Materials Project"}, {"formula": "Ge", "share_of_atoms": 0.05}], "energy_above_that_mixture_meV_per_atom": 24}, "structure": {"cell": {"a": 5.034, "c": 11.715}, "sites": [["Ba", "2g", 0, 0.5, 0.2597], ["In", "1a", 0, 0, 0], ["In", "1b", 0.5, 0.5, 0], ["In", "1c", 0.5, 0.5, 0.5], ["In", "2g", 0, 0.5, 0.6219], ["In", "2g", 0, 0.5, 0.8647], ["Ge", "1d", 0, 0, 0.5]], "relaxed_in": "r²SCAN", "before_relaxation": {"source": "a calculated one from the Alexandria database", "space_group": "P-4m2", "cell": {"a": 5.12, "c": 11.698}, "sites": [["Ba", "2g", 0, 0.5, 0.2596], ["In", "1a", 0, 0, 0], ["In", "1b", 0.5, 0.5, 0], ["In", "1c", 0.5, 0.5, 0.5], ["In", "2g", 0, 0.5, 0.62], ["In", "2g", 0, 0.5, 0.8653], ["Ge", "1d", 0, 0, 0.5]]}}, "notes_on_the_results": {"notes": ["The relaxed crystal is itself among the listed phases, one from Alexandria.", "No moments survive from a start with parallel spins."]}, "run_times": {"relaxation_and_ground_state": ["The learned potential PET-MAD, first guess at the structure, which DFT may not use (10 atoms): 9 s on 4 vCPUs (Intel Xeon).", "r²SCAN single point, 4 runs (10 atoms): from 13 s (100 k-points, light settings) to 24 s (294 k-points) on 4 vCPUs (AMD EPYC), summing to 74 s.", "r²SCAN relaxation (10 atoms, 128 k-points, 5 steps): 13 s on 16 vCPUs (AMD EPYC).", "r²SCAN single point with band energies (10 atoms, 144 k-points, bands at 91 k-points): 15 s on 16 vCPUs (AMD EPYC).", "Together these used 13 vCPU-minutes."]}}